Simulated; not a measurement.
{"formula": "V4InGeC2", "space_group": "P-6m2", "property": "orbital make-up of the electronic states", "method": {"name": "r²SCAN, with Löwdin's projections of the states", "program": "our DFT code", "known_error": "In our tests on 61 crystals, our DFT code and VASP agreed within 0.05 eV on a centre and 1 point on a share nine times in ten, but another choice of orbitals often changes a share by 10 to 60% of itself, and typically moves a centre by 0.1 eV, or by 0.3 for an early metal's d and 0.7 for a metal's p."}, "notes": ["Our DFT code projects the states on free atoms' orbitals, made orthogonal by Löwdin's method, and our own script averages over energy, so counts and shares are approximate.", "A shell's centre is the mean energy of the middle 80% of its filled states, over all its element's atoms, and its marks are the means around their 10% and 90% points. Its count includes its share of the bonds, so a formally empty shell has one too.", "Energies are from the Fermi level, and states are counted down to −17 eV. A shell may have gaps between its marks, so its centre is a mean and needn't be a level. Weight in a distant band can pull a mark far out, and the centre too.", "Densities of states are of both spins, and are converged to about 5%, except beside narrow peaks and in dips. Those at the Fermi level are averaged over about 0.1 eV, so beside a steep edge they take in its tail.", "The rest of the states lies in shells that aren't named, such as most elements' outer s, or in no orbital, as between the atoms. Most metals' empty p shells aren't projected on, so their neighbours' counts and shares take in part of that weight.", "These states are calculated without spin–orbit coupling, which would split In 5p."], "structure": {"cell": {"a": 3.004, "c": 12.773}, "sites": [["V", "2g", 0, 0, 0.3481], ["V", "2h", "1/3", "2/3", 0.1824], ["In", "1a", 0, 0, 0], ["Ge", "1d", "1/3", "2/3", 0.5], ["C", "2i", "2/3", "1/3", 0.2633]], "relaxed_in": "r²SCAN", "starting_structure": "a calculated one, made by putting other elements into a structure from the Materials Project or the Crystallography Open Database and relaxing it with the learned potential PET-OMat"}, "values": {"filled_shells": {"V 3d": {"electrons_per_atom": 3.9, "centre_eV": -2.64, "lower_mark_eV": -6.6, "upper_mark_eV": -0.4}, "In 5s": {"electrons_per_atom": 1.1, "centre_eV": -6.19, "lower_mark_eV": -9.6, "upper_mark_eV": -2.5}, "In 5p": {"electrons_per_atom": 2.3, "centre_eV": -3.71, "lower_mark_eV": null, "upper_mark_eV": -1.4}, "Ge 4s": {"electrons_per_atom": 1.4, "centre_eV": -9.18, "lower_mark_eV": -11.7, "upper_mark_eV": -5.0}, "Ge 4p": {"electrons_per_atom": 2.9, "centre_eV": -3.83, "lower_mark_eV": null, "upper_mark_eV": -1.5}, "C 2p": {"electrons_per_atom": 3.3, "centre_eV": -4.63, "lower_mark_eV": -6.1, "upper_mark_eV": -3.5}}, "states_at_the_fermi_level_per_eV_per_atom": 0.52, "mean_states_per_eV_per_atom_in_ranges_from_the_fermi_level": {"−1.5 to 0 eV": 0.46, "−0.3 to 0 eV": 0.64, "0 to 0.3 eV": 0.66, "0 to 1.5 eV": 0.93}, "shares_at_the_fermi_level_percent": {"V 3d": 87, "Ge 4p": 5, "In 5p": 3, "C 2p": 2, "the rest": 2}, "states_at_the_fermi_level_per_eV_per_atom_of_its_element": {"V 3d": 0.91, "In 5s": 0.007, "In 5p": 0.11, "Ge 4s": 0.009, "Ge 4p": 0.21, "C 2p": 0.05}}, "ground_state": {"method": "r²SCAN", "program": "our DFT code", "energy_above_hull_meV_per_atom": 23, "magnetic_order": "none"}, "notes_on_the_results": {"notes": ["Part of In 5p lies far down, among the s bands, which pull its lower mark down to −8.2 eV, so that isn't given as a value.", "Part of Ge 4p lies far down, among the s bands, which pull its lower mark down to −8.4 eV, so that isn't given as a value.", "Within 1.5 eV of the Fermi level the density of states, per eV and atom and averaged over about 0.1 eV, is highest (1.45) at +1.40 eV. Within 1.5 eV of the Fermi level it is lowest (0.29) at −1.20 eV."]}, "run_times": {"this_property": ["Our DFT code, r²SCAN single point with density of states (8 atoms, 588 k-points, 3,750-point k-mesh for the density of states): 52 s on 4 vCPUs (AMD EPYC)."]}}